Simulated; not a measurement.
{"material": "amorphous Nb₀.₆Ge₀.₄O₂.₃ on Si", "family": "amorphous insulators on silicon, germanium and other cubic channels", "design": {"channel": "Si", "host": "Nb", "guest": "Ge", "share": 0.4, "nitrogen": 0}, "what": "one cell of amorphous Nb₀.₆Ge₀.₄O₂.₃", "formula": "Nb18Ge12O69", "method": "Quenched from the melt with the learned potential PET-MAD, which also gave the vibrations, and relaxed with its cell in r²SCAN (our DFT code). The gap with vibrations is from one snapshot, so its difference from the gap at rest is noisy. A gap is at Γ. It passes over one filled level for every 20 anions, and up to as many empty ones that are spread over fewer than ten atoms. The number of empty levels that are passed over is 0 in r²SCAN, 0 in HSE06, and in dielectric-dependent PBE0 0 at rest and 2 in the snapshot. So those four gaps may not all end on the same level. With no empty level passed over in each, and the same filled ones, the gaps would be 3.64, 4.70, 5.89 and 5.75 eV. Our DFT code is version 0.2.0, and VASP is version 6.6.1, in our patched build r10. PET-MAD gives forces in two ways, as the gradient of its energy and by a quicker direct prediction, which needn't agree with it. This cell was quenched with the gradient, and the glasses in the method's own check against measurements with the direct forces. The optical permittivity is from r²SCAN in VASP.", "check_against_measurements": {"summary": "This method failed its check, against internal photoemission from one group on 12 channels and photoemission from seven groups on silicon. Between channels, a change in the insulator's conduction edge over the channel's valence edge was 0.68 eV off (root mean square), where 0.5 was allowed and predicting no change gives 0.70. A change of insulator was 0.69 eV off for electrons, against 0.64, and 0.87 for holes, against 0.92. Without silica, both were about twice as far off as predicting no change. Against internal photoemission, the conduction edges of insulators other than silica lay 0.5 eV too low on silicon, on average, and 0.5 eV too high on germanium. Barriers for holes were 0.7 eV too high on average, and Al₂O₃'s and HfO₂'s on silicon 0.9 to 2.3 eV too high. Nine of the alloy channels weren't compared, SiGe among them. The channel's gap, which the barrier for electrons subtracts, is unchecked, as are the density, the permittivity and the bonds.", "properties": {}}, "caveats": ["By our own rule, a cell is partly crystallised if its cations' strongest Bragg peak is over half a perfect crystal's. Glassy ones have 0.15 to 0.4 of it, and some lie between.", "The hybrid's gaps of these glasses can miss those of real films by about 2 eV either way. Silica's is 9.9 eV against a measured 8.9 (Afanas'ev and Stesmans, 2000)."], "quench_ps": 13.8, "partly_crystallised": false, "density_g_cm3": 3.58, "optical_permittivity_zz": 3.39, "gap_ev": {"r2scan": 3.639, "hse06": 4.702, "dielectric_dependent_pbe0": 5.894, "dielectric_dependent_pbe0_with_vibrations": 6.013}, "cations": {"Ge": {"anions_around": 4.0, "median_bond_angstrom": 1.744}, "Nb": {"anions_around": 5.056, "median_bond_angstrom": 1.926}}, "largest_force_left_ev_angstrom": 0.037, "structure_from_learned_potential": {"lattice_angstrom": [[11.919, 0.0, 0.0], [0.0, 11.919, 0.0], [0.0, 0.0, 11.919]], "sites_fractional": [["Ge", 0.1073, 0.3773, 0.0111], ["Ge", 0.9529, 0.1871, 0.8844], ["Ge", 0.7008, 0.2624, 0.8271], ["Nb", 0.4664, 0.6897, 0.3825], ["Nb", 0.8036, 0.1585, 0.3853], ["O", 0.2316, 0.2705, 0.4676], ["O", 0.7342, 0.0401, 0.3306], ["Nb", 0.5979, 0.7834, 0.1123], ["O", 0.8121, 0.3745, 0.6078], ["O", 0.9756, 0.4548, 0.355], ["O", 0.3881, 0.5224, 0.9438], ["O", 0.5936, 0.7661, 0.4827], ["O", 0.399, 0.1324, 0.3369], ["Ge", 0.4517, 0.4588, 0.2608], ["O", 0.1495, 0.4679, 0.7018], ["O", 0.7887, 0.8288, 0.3487], ["O", 0.4526, 0.5801, 0.5001], ["O", 0.0451, 0.0618, 0.1343], ["O", 0.4973, 0.7072, 0.0191], ["O", 0.9487, 0.5802, 0.5814], ["O", 0.6726, 0.1683, 0.717], ["O", 0.0689, 0.2534, 0.9418], ["Ge", 0.3738, 0.3969, 0.0133], ["O", 0.1009, 0.4913, 0.9231], ["Nb", 0.5982, 0.0188, 0.7156], ["O", 0.9735, 0.9156, 0.6295], ["Nb", 0.9651, 0.7507, 0.6041], ["Nb", 0.6668, 0.7118, 0.7126], ["O", 0.5774, 0.7367, 0.2578], ["O", 0.9382, 0.1812, 0.309], ["O", 0.7415, 0.755, 0.0598], ["O", 0.527, 0.945, 0.3502], ["O", 0.7788, 0.4981, 0.4367], ["O", 0.8513, 0.1253, 0.5322], ["O", 0.6631, 0.5744, 0.6355], ["Nb", 0.8884, 0.0402, 0.6638], ["Nb", 0.1977, 0.3349, 0.6072], ["O", 0.1516, 0.9281, 0.9601], ["O", 0.5034, 0.6646, 0.7773], ["O", 0.4116, 0.3767, 0.3765], ["Nb", 0.1134, 0.5867, 0.7947], ["O", 0.6555, 0.3934, 0.7798], ["O", 0.5976, 0.8574, 0.7179], ["O", 0.9323, 0.83, 0.9453], ["Nb", 0.404, 0.6745, 0.8893], ["Nb", 0.4504, 0.0226, 0.2263], ["Nb", 0.9218, 0.4499, 0.5116], ["O", 0.7781, 0.9865, 0.7481], ["Nb", 0.0119, 0.9478, 0.0274], ["O", 0.9265, 0.0585, 0.9505], ["O", 0.1738, 0.1228, 0.3054], ["Ge", 0.4469, 0.4357, 0.5079], ["O", 0.7132, 0.2845, 0.3543], ["O", 0.6622, 0.9876, 0.5486], ["O", 0.0412, 0.3503, 0.5551], ["O", 0.2447, 0.6535, 0.8393], ["O", 0.9972, 0.7664, 0.4546], ["Nb", 0.8615, 0.691, 0.9502], ["Nb", 0.484, 0.1499, 0.9617], ["O", 0.574, 0.3736, 0.5501], ["O", 0.9685, 0.8587, 0.1572], ["O", 0.092, 0.7124, 0.682], ["O", 0.3919, 0.5907, 0.2697], ["O", 0.9568, 0.6338, 0.8345], ["O", 0.3607, 0.7831, 0.4023], ["Ge", 0.0414, 0.0776, 0.2779], ["O", 0.9081, 0.5922, 0.0587], ["Nb", 0.6515, 0.8969, 0.4247], ["O", 0.2374, 0.9756, 0.7449], ["O", 0.9802, 0.1388, 0.7466], ["O", 0.4109, 0.2863, 0.9242], ["O", 0.3624, 0.8312, 0.8908], ["O", 0.0276, 0.4054, 0.1303], ["O", 0.2362, 0.206, 0.689], ["O", 0.7294, 0.6783, 0.8492], ["O", 0.3477, 0.066, 0.9324], ["O", 0.627, 0.2247, 0.9461], ["O", 0.339, 0.4073, 0.603], ["Nb", 0.9356, 0.8135, 0.3083], ["Ge", 0.2735, 0.1426, 0.4079], ["Ge", 0.3025, 0.0727, 0.6575], ["O", 0.4583, 0.39, 0.1334], ["O", 0.2643, 0.0459, 0.519], ["O", 0.5634, 0.9328, 0.1241], ["O", 0.96, 0.6604, 0.2626], ["O", 0.5588, 0.034, 0.865], ["O", 0.2413, 0.3634, 0.0655], ["O", 0.7955, 0.4515, 0.2066], ["Ge", 0.7134, 0.4304, 0.3282], ["Ge", 0.6779, 0.4288, 0.6387], ["O", 0.4826, 0.1407, 0.1139], ["Ge", 0.2782, 0.9482, 0.8843], ["O", 0.3321, 0.952, 0.1875], ["Nb", 0.9399, 0.5107, 0.2083], ["O", 0.8404, 0.2782, 0.8735], ["O", 0.4498, 0.0655, 0.6674], ["O", 0.9961, 0.9604, 0.3519], ["O", 0.59, 0.4969, 0.2985], ["O", 0.8069, 0.756, 0.6442]]}, "structure_after_r2scan": {"lattice_angstrom": [[11.73, 0.295, -0.006], [0.295, 12.042, -0.044], [-0.006, -0.044, 11.986]], "sites_fractional": [["Ge", 0.0983, 0.3752, 0.0004], ["Ge", 0.9466, 0.1867, 0.8806], ["Ge", 0.6961, 0.2523, 0.8212], ["Nb", 0.4687, 0.695, 0.3864], ["Nb", 0.8072, 0.1553, 0.3769], ["O", 0.2463, 0.2787, 0.4716], ["O", 0.7089, 0.0536, 0.3439], ["Nb", 0.5936, 0.7778, 0.1162], ["O", 0.8201, 0.3742, 0.6066], ["O", 0.9762, 0.4631, 0.351], ["O", 0.3825, 0.5218, 0.9456], ["O", 0.6006, 0.768, 0.4826], ["O", 0.405, 0.1432, 0.3371], ["Ge", 0.4469, 0.47, 0.2599], ["O", 0.1582, 0.4764, 0.6978], ["O", 0.7971, 0.8425, 0.3506], ["O", 0.4539, 0.5849, 0.5006], ["O", 0.0938, 0.0289, 0.1343], ["O", 0.4906, 0.7028, 0.0268], ["O", 0.9496, 0.5772, 0.5893], ["O", 0.695, 0.1482, 0.716], ["O", 0.0671, 0.2533, 0.926], ["Ge", 0.366, 0.3995, 0.0149], ["O", 0.0943, 0.4875, 0.913], ["Nb", 0.5991, 0.0015, 0.7282], ["O", 0.9438, 0.9148, 0.6173], ["Nb", 0.9583, 0.7503, 0.6027], ["Nb", 0.6611, 0.7042, 0.7142], ["O", 0.581, 0.7336, 0.2609], ["O", 0.9353, 0.1225, 0.2887], ["O", 0.7401, 0.7533, 0.0618], ["O", 0.5272, 0.9444, 0.3607], ["O", 0.7772, 0.5056, 0.441], ["O", 0.8475, 0.1293, 0.5241], ["O", 0.6603, 0.5656, 0.6444], ["Nb", 0.8504, 0.0351, 0.6626], ["Nb", 0.2084, 0.342, 0.61], ["O", 0.139, 0.935, 0.935], ["O", 0.4974, 0.6602, 0.7835], ["O", 0.4039, 0.3908, 0.373], ["Nb", 0.1108, 0.5918, 0.793], ["O", 0.6393, 0.3754, 0.7644], ["O", 0.5784, 0.8492, 0.7128], ["O", 0.9363, 0.8294, 0.9533], ["Nb", 0.3983, 0.6736, 0.8958], ["Nb", 0.455, 0.0244, 0.2344], ["Nb", 0.9251, 0.4536, 0.5123], ["O", 0.7684, 0.9594, 0.7653], ["Nb", 0.0088, 0.9527, 0.0251], ["O", 0.9227, 0.0759, 0.9725], ["O", 0.1618, 0.1399, 0.3239], ["Ge", 0.4492, 0.4414, 0.5031], ["O", 0.7449, 0.2981, 0.3368], ["O", 0.6889, 0.9772, 0.5636], ["O", 0.0511, 0.3565, 0.5533], ["O", 0.2341, 0.6598, 0.8507], ["O", 0.9875, 0.7524, 0.4553], ["Nb", 0.861, 0.6963, 0.9514], ["Nb", 0.4764, 0.1469, 0.9653], ["O", 0.5836, 0.3758, 0.5315], ["O", 0.9434, 0.8825, 0.1601], ["O", 0.0905, 0.716, 0.6796], ["O", 0.389, 0.6045, 0.271], ["O", 0.9525, 0.6409, 0.8286], ["O", 0.3621, 0.7925, 0.4088], ["Ge", 0.068, 0.0468, 0.2755], ["O", 0.9166, 0.5961, 0.0522], ["Nb", 0.6596, 0.8975, 0.4324], ["O", 0.2489, 0.9795, 0.7368], ["O", 0.9527, 0.119, 0.7499], ["O", 0.4028, 0.2857, 0.9289], ["O", 0.3588, 0.8315, 0.8941], ["O", 0.0142, 0.3988, 0.1197], ["O", 0.2435, 0.2121, 0.6923], ["O", 0.7248, 0.682, 0.8518], ["O", 0.3415, 0.065, 0.9357], ["O", 0.6197, 0.2151, 0.9368], ["O", 0.3517, 0.41, 0.6058], ["Nb", 0.9468, 0.8135, 0.301], ["Ge", 0.2786, 0.1498, 0.4099], ["Ge", 0.3105, 0.0793, 0.6561], ["O", 0.4511, 0.3973, 0.1351], ["O", 0.2768, 0.0522, 0.5177], ["O", 0.5584, 0.9268, 0.1288], ["O", 0.983, 0.6677, 0.2475], ["O", 0.5558, 0.024, 0.8731], ["O", 0.2317, 0.3678, 0.0641], ["O", 0.7949, 0.4877, 0.2079], ["Ge", 0.7207, 0.4421, 0.3266], ["Ge", 0.6791, 0.4215, 0.6324], ["O", 0.4825, 0.1382, 0.1155], ["Ge", 0.2754, 0.9519, 0.8782], ["O", 0.3295, 0.9639, 0.2075], ["Nb", 0.9478, 0.5172, 0.2056], ["O", 0.8317, 0.2819, 0.8744], ["O", 0.4597, 0.0735, 0.6699], ["O", 0.0535, 0.9227, 0.3469], ["O", 0.587, 0.498, 0.3005], ["O", 0.7969, 0.7465, 0.6445]]}, "run_times": ["r²SCAN and HSE06 on the channel's crystal in our DFT code (8 atoms): 26 s on 16 vCPUs (Intel Xeon).", "melt and quench of the insulator on the channel with PET-MAD, 10 runs (213 atoms): 1,018 to 1,329 s each on 16 vCPUs (AMD EPYC).", "r²SCAN relaxation of the stack in our DFT code, 10 runs (213 atoms): 157 to 333 s each on 16 vCPUs (AMD EPYC, Intel Xeon).", "melt, quench and vibrations of the glass with PET-MAD, on its energy's gradient, 6 runs (99 atoms): 3,413 to 4,189 s each on 4 vCPUs (AMD EPYC).", "r²SCAN relaxation of the glass in our DFT code, 6 runs (99 atoms): 211 to 342 s each on 16 vCPUs (AMD EPYC, Intel Xeon).", "levels of the glass in our DFT code, once with HSE06 and twice with dielectric-dependent PBE0, 6 runs (99 atoms): 246 to 1,143 s each on 16 vCPUs (AMD EPYC, Intel Xeon)."]}